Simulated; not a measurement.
{"material": "amorphous Hf₅₀Lu₅₀ oxide", "nominal_atomic_percent": {"Hf": 18.18, "Lu": 18.18, "O": 63.64}, "how_its_cells_were_made": "The learned potential PET-MAD-S 1.6 cooled 6 melts of about 99 atoms (starting temperature 4300 to 4500 K) at 98 to 290 K/ps, with its pressure corrected to DFT's, to 45% of their starting temperature, and then to 300 K in a few ps. VASP, in r²SCAN+rVV10 without spin, then relaxed each glass's atoms and volume at 0 K. Springs kept the hot anions from pairing. So fast a quench leaves more disorder than a real glass has, and the composition may really crystallise or unmix.", "cells": 6, "density": {"method": "The volume that VASP's r²SCAN+rVV10 gave after the learned potential's quench.", "known_error": "It was 4% from the measured density (root mean square) in 45 oxide glasses and dense films.", "g_per_cm3": 9.2}, "thermal_conductivity": {"method": "Calculated by the harmonic theory of Allen and Feldman, in r²SCAN+rVV10 without spin, by our plane-wave PAW DFT code. That relaxed each cell's atoms again at its volume, to 0.003 eV/Å, and found its force constants by perturbation theory, at 500 eV and Γ. They were interpolated to 4×4×4 wavevectors, with the long-ranged forces of the Born charges. A mode's diffusivity sums its couplings to the others by the heat flux, and we gave that sum's delta function a Gaussian's standard deviation of 1 to 1.1 meV, which is four spacings of the lower half of the modes. The modes have Bose–Einstein statistics, and the structure is frozen at every temperature. Anharmonicity, the long free paths of sound waves, any electrons' heat and a film's interfaces are left out.", "known_error": "It usually reads low, and it failed its check on films. For about 55 bulk oxide glasses at room temperature, it gave a median 0.8 of the measured value, and 0.65 to 1.1 for eight in ten. About a quarter of those were measured as diffusivities, which we multiplied by our own heat capacities. For 19 oxide and nitride films the median was 0.8 too, but that range was 0.5 to 1.6, and it predicted the changes between one laboratory's films no better than assuming none. In–Zn and In–Ga–Zn oxides read 0.45 to 0.75, and no oxide of Hf or Zr could be checked. Other temperatures are nearly unchecked, and the cold values can be much lower still, as Si₃N₄'s was at 100 K.", "numerical_tests": "In tests on three to fourteen oxide cells each, other k-points, a higher cutoff or HSE06 moved the value at 300 K by under 2%. Twice the atoms moved Al₂O₃'s by 2%, and SiO₂'s by −1 ± 8%. VASP's force constants, with our own sum, agreed within 3% in two cells.", "cautions": ["Some of these results are doubtful; see the notes after them."], "at_300_k_w_per_m_k": 0.748, "its_standard_error_over_the_cells": 0.006, "by_cell_at_300_k_w_per_m_k": {"1": 0.748, "2": 0.722, "3": 0.747, "4": 0.768, "5": 0.754, "6": 0.747}, "thermal_diffusivity_at_300_k_mm2_per_s": 0.31, "by_temperature_w_per_m_k": {"100 K": 0.391, "150 K": 0.525, "200 K": 0.625, "250 K": 0.697, "300 K": 0.748, "400 K": 0.81, "500 K": 0.844, "600 K": 0.864}, "notes_on_the_results": {"cautions": ["In cell 4, some interpolated modes away from Γ are imaginary, and are left out."]}}, "minimum_thermal_conductivity": {"method": "Cahill and Pohl's formula, for comparison, with the speeds of sound from Voigt's averages of VASP's r²SCAN+rVV10 elastic constants. For those a learned potential proposed how the ions follow a strain.", "known_error": "For about 75 oxides and nitrides, the value at 300 K was a median 1.0 times the measured one, and 0.7 to 1.6 for eight in ten. Such cells' Young's moduli average about a fifth under the measured ones, so the speeds are probably a tenth low.", "longitudinal_and_transverse_speeds_km_per_s": [4.38, 2.35], "at_300_k_w_per_m_k": 0.82, "at_high_temperature_w_per_m_k": 0.89}, "thermodynamics": {"method": "Our harmonic sums over the same r²SCAN+rVV10 modes of our DFT code, at constant volume.", "known_error": "They weren't checked against measurements. They leave out anharmonicity, expansion, the glass transition and the configurational entropy.", "heat_capacity_j_per_g_k": {"100 K": 0.119, "150 K": 0.171, "200 K": 0.211, "250 K": 0.241, "300 K": 0.262, "400 K": 0.289, "500 K": 0.303, "600 K": 0.312}, "vibrational_entropy_at_300_k_j_per_k_and_mole_of_atoms": 22.2, "zero_point_energy_mev_per_atom": 62.5}, "vibrations": {"method": "Our sums over the same harmonic r²SCAN+rVV10 modes and Allen–Feldman diffusivities of our DFT code, with the cells pooled. A participation ratio is 1 where all atoms share a mode's energy equally.", "known_error": "They weren't checked against measurements. In four cells of various glasses, VASP's wavenumbers agreed within about 5 cm⁻¹ (root mean square). So small a cell describes the lowest band poorly, and overstates a localised mode's participation ratio.", "columns": ["per cent of the modes", "their mean diffusivity in mm²/s", "per cent of the conductivity at 300 K", "their mean participation ratio at Γ", "per cent of the infrared intensity at Γ, by the Born charges of every cell"], "by_wavenumber_per_cm": {"0 to 50": [2.5, 0.711, 7.2, 0.19, 0.1], "50 to 100": [10.3, 0.41, 17.3, 0.25, 0.7], "100 to 150": [11.9, 0.359, 17.0, 0.28, 1.4], "150 to 200": [9.5, 0.295, 10.9, 0.31, 3.1], "200 to 250": [7.0, 0.185, 4.9, 0.3, 6.2], "250 to 300": [6.3, 0.237, 5.3, 0.29, 14.3], "300 to 350": [7.0, 0.297, 7.0, 0.31, 15.8], "350 to 400": [7.1, 0.297, 6.7, 0.31, 16.0], "400 to 450": [7.3, 0.292, 6.3, 0.31, 11.4], "450 to 500": [7.2, 0.269, 5.3, 0.29, 10.6], "500 to 550": [6.3, 0.27, 4.3, 0.27, 7.4], "550 to 600": [5.1, 0.265, 3.0, 0.27, 4.6], "600 to 650": [4.3, 0.266, 2.3, 0.25, 3.6], "650 to 700": [3.2, 0.252, 1.5, 0.21, 2.1], "700 to 750": [2.9, 0.162, 0.8, 0.15, 1.5], "750 to 800": [1.7, 0.082, 0.2, 0.09, 0.9], "800 to 850": [0.4, 0.02, 0.0, 0.04, 0.2]}}, "dielectric_response": {"method": "Perturbation theory in r²SCAN+rVV10 by our DFT code, on a shifted 2×2×2 mesh, with the ions' part from the harmonic modes at Γ. One soft mode can dominate that part in a cell, so these are medians over every cell.", "known_error": "These weren't themselves checked against measurements. In 356 oxide cells both constants were a median 2% above those of a method in VASP, whose static constant erred by about 25% against measured oxides. That one was 1.6 to 1.8 times too high for five of nine films with much La or Zr, and only 0.4 to 0.6 of the four highest measured constants, those of Nb₂O₅, SrTa₂O₆, LaLuO₃ and a bismuth borate.", "electronic_dielectric_constant": 4.07, "static_dielectric_constant": 16.7, "mean_born_charges_e": {"Hf": 4.77, "Lu": 3.67, "O": -2.42}}, "notes_on_the_results": {"remarks": ["1 of the 6 melts showed Bragg peaks at first, and ended amorphous only when cooled again, faster."]}, "run_times": ["r²SCAN+rVV10 relaxation, perturbation theory with a field and Allen–Feldman sums in our DFT code, 6 runs (99 atoms): 885 to 1,095 s each on 16 vCPUs (AMD EPYC)."]}